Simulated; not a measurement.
{"material": "Ni(001) on SiO₂(001) (α-cristobalite structure)", "family": "metal films on oxides and halides", "design": {"metal": "Ni(001)", "substrate": "cristobalite-SiO2(001)"}, "interface": "Ni(001) on SiO₂(001) (α-cristobalite structure)", "metal_structure": "fcc", "model": "A clean film on a clean face, at 0 K. It is strained to a common cell with at least six of its atoms to a layer, and never to a smaller one or a multiple of that, even where the two lattices match, so it usually meets the face at many different sites. The work of adhesion is the work to part them, or twice the metal's surface energy if that is less. The contact angle follows from it by the Young–Dupré equation.", "method": "r²SCAN+rVV10 with PAW at 450 eV, in the DFT code. The learned potential PET-MAD searched for the face's reconstruction and the film's placing, and DFT relaxed the lowest that it found, with the ceramic's lower half held and the film's outer layers rigid. There is no dipole correction. The ceramic's surface energy is that of the lowest reconstruction that PET-MAD found in short searches of the face's smallest cell and of larger ones, by r²SCAN+rVV10, with its own PAW datasets and a smooth cutoff centred on 540 eV. It was relaxed on the slab's top, and the underside's share was taken off, so that the value is for a slab with it on both faces. A longer search might lower it. Each material's crystal, the ceramic's surface energy, the metal's and an insulator's band edges were calculated once beforehand, and aren't among this design's timed runs. The crystals and edges are from the DFT code, and a surface energy whose method isn't given above is from the DFT code.", "check_against_measurements": {"summary": "The work of adhesion was compared with published wetting, mostly read at second hand (Harding 1970, Ogino 1973, Li 1992, Gladkikh 2015, and others). Nearly all is of liquid drops, whose works were divided by 0.78, the median ratio of the liquids' measured tensions to the calculated surface energies. On 46 pairs, changes were 0.73 J/m² off, against 0.84 for predicting none, but changes of substrate alone were no better than predicting none, and Fe, Co and Ni on silica came out about 1 J/m² too low. So the least change is supported only for a change of metal. A single contact angle, fitted to all pairs, does better, at 0.60. Pairs that reacted in the laboratory were left out, though some are allowed here, such as Ti on MgO. The angle was not scored, and the height and the barrier are unchecked. Three pairs that were found later, on Y₂O₃ and BaTiO₃, were missed by 0.4 to 0.6 J/m², and leave those figures nearly as they are. Only 16 of the listed crystals were compared, so the rest are unchecked, as are films of Sb, Bi and compounds.", "properties": {"work of adhesion": {"bar": "missed, with an error in a change of 0.73 J/m² where at most 0.45 was allowed, and 73% of signs right where 80% were needed", "least_change_taken_as_resolved": "0.8 J/m²"}}, "failed": {"a work of adhesion's change between two substrates": "an error in a change of 0.68 J/m², against a bar of 0.45 and 0.60 for predicting no change"}}, "warnings": ["The pair was screened for reactions by a potential with no spin, which can miss this metal's."], "caution": "Some of these results are doubtful; see the notes after them.", "work_of_adhesion_J_per_m2": null, "work_to_part_J_per_m2": null, "work_to_part_before_sides_relax_J_per_m2": null, "work_to_part_by_PET_MAD_J_per_m2": null, "given_back_as_sides_relax_J_per_m2": null, "contact_angle_degrees": null, "metal_surface_energy_J_per_m2": 2.91, "ceramic_surface_energy_mean_of_both_faces_J_per_m2": 0.92, "first_layer_above_highest_ceramic_atom_angstrom": 1.54, "first_layer_to_nearest_ceramic_atom": {"Ni–O": {"least_angstrom": 1.94, "mean_angstrom": 2.29, "film_atoms": 16, "film_atoms_near_the_least": 12, "near_means_within_angstrom": 0.35}, "Ni–Si": {"least_angstrom": 2.18, "mean_angstrom": 2.56, "film_atoms": 16, "film_atoms_near_the_least": 6, "near_means_within_angstrom": 0.35}}, "in_the_top_angstrom_of_a_cell_of_the_bare_face": "2 O and 1 Si, for the reconstruction under the film", "area_angstrom2": 95.9, "film_principal_strains": [0.0633, -0.0616], "angle_as_laid_between_film_shortest_in_plane_bond_and_face_shortest_repeat_degrees": 0.0, "k_mesh": [5, 2, 1], "electron_barrier_with_HSE06_edges_eV": 3.33, "ceramic_HSE06_gap_on_its_mesh_eV": 7.63, "barrier_range_over_the_middle_atoms_eV": 0.29, "barrier_definition": "The bulk's HSE06 conduction edge, lined up on the electrostatic potential at the slab's middle atoms, less the slab's r²SCAN+rVV10 Fermi level. The range is the span of those atoms' line-ups. That span is between single sites of a thin, relaxed slab, and isn't the mean's error. In 173 test designs the innermost atoms alone moved the mean by at most about 0.25 eV.", "bulk_HSE06_and_r2SCAN_edges_seconds_on_16_CPUs": 22, "crystals": ["SiO₂ is indexed in P41212, with a = 4.897 Å, c = 6.746 Å, as DFT relaxed it. It started from the Crystallography Open Database's entry 9009686, which PET-MAD relaxed first."], "structure_relaxed_by_PET_MAD": {"cell_angstrom": [[4.897, 0.0, 0.0], [0.0, 19.588, 0.0], [0.0, 0.0, 30.326]], "elements": ["O", "O", "O", "O", "Si", "Si", "Si", "Si", "O", "O", "O", "O", "O", "O", "O", "O", "Si", "Si", "Si", "Si", "O", "O", "O", "O", "O", "O", "O", "O", "Si", "Si", "Si", "Si", "O", "O", "O", "O", "O", "O", "O", "O", "Si", "Si", "Si", "Si", "O", "O", "O", "O", "O", "O", "O", "O", "Si", "Si", "Si", "Si", "O", "O", "O", "O", "O", "O", "O", "O", "Si", "Si", "Si", "Si", "O", "O", "O", "O", "O", "O", "O", "O", "Si", "Si", "Si", "Si", "O", "O", "O", "O", "O", "O", "O", "O", "Si", "Si", "Si", "Si", "O", "O", "O", "O", "Ni", "Ni", "Ni", "Ni", "Ni", "Ni", "Ni", "Ni", "Ni", "Ni", "Ni", "Ni", "Ni", "Ni", "Ni", "Ni", "Ni", "Ni", "Ni", "Ni", "Ni", "Ni", "Ni", "Ni", "Ni", "Ni", "Ni", "Ni", "Ni", "Ni", "Ni", "Ni", "Ni", "Ni", "Ni", "Ni", "Ni", "Ni", "Ni", "Ni", "Ni", "Ni", "Ni", "Ni", "Ni", "Ni", "Ni", "Ni", "Ni", "Ni", "Ni", "Ni", "Ni", "Ni", "Ni", "Ni", "Ni", "Ni", "Ni", "Ni", "Ni", "Ni", "Ni", "Ni"], "positions_angstrom": [[1.147, 1.602, 5.5], [1.147, 6.499, 5.5], [1.147, 11.396, 5.5], [1.147, 16.293, 5.5], [1.541, 2.886, 6.191], [1.541, 7.783, 6.191], [1.541, 12.68, 6.191], [1.541, 17.577, 6.191], [3.012, 3.51, 6.319], [3.012, 8.407, 6.319], [3.012, 13.304, 6.319], [3.012, 18.201, 6.319], [0.602, 3.776, 7.143], [0.602, 8.673, 7.143], [0.602, 13.57, 7.143], [0.602, 18.467, 7.143], [3.949, 3.969, 7.555], [3.949, 8.866, 7.555], [3.949, 13.763, 7.555], [3.949, 18.66, 7.555], [3.718, 0.605, 7.981], [3.718, 5.502, 7.981], [3.718, 10.399, 7.981], [3.718, 15.296, 7.981], [3.603, 3.058, 8.854], [3.603, 7.955, 8.854], [3.603, 12.852, 8.854], [3.603, 17.749, 8.854], [3.369, 1.516, 9.265], [3.369, 6.412, 9.265], [3.369, 11.31, 9.265], [3.369, 16.206, 9.265], [1.819, 1.313, 9.672], [1.819, 6.21, 9.672], [1.819, 11.106, 9.672], [1.819, 16.003, 9.672], [4.269, 1.137, 10.552], [4.269, 6.034, 10.552], [4.269, 10.931, 10.552], [4.269, 15.828, 10.552], [0.919, 0.921, 10.955], [0.919, 5.818, 10.955], [0.919, 10.715, 10.955], [0.919, 15.612, 10.955], [1.147, 4.272, 11.356], [1.147, 9.169, 11.356], [1.147, 14.066, 11.356], [1.147, 18.963, 11.356], [1.242, 1.821, 12.259], [1.353, 6.725, 12.222], [1.313, 11.621, 12.235], [1.25, 16.516, 12.254], [1.401, 3.372, 12.671], [1.61, 8.267, 12.622], [1.544, 13.166, 12.642], [1.437, 18.064, 12.668], [2.926, 3.646, 13.094], [3.148, 8.504, 13.074], [3.077, 13.388, 13.102], [2.963, 18.296, 13.124], [0.449, 3.701, 13.946], [0.731, 8.625, 13.919], [0.644, 13.544, 13.924], [0.502, 18.44, 13.937], [3.81, 3.936, 14.397], [4.096, 8.847, 14.342], [4.011, 13.738, 14.372], [3.868, 18.63, 14.407], [3.618, 0.555, 14.909], [3.58, 5.453, 14.907], [3.932, 10.385, 14.797], [3.797, 15.268, 14.841], [3.307, 3.003, 15.618], [3.828, 7.924, 15.645], [3.721, 12.824, 15.673], [3.49, 17.696, 15.672], [3.084, 1.491, 16.104], [3.997, 6.404, 16.139], [3.608, 11.278, 16.098], [3.352, 16.157, 16.104], [1.565, 1.115, 16.526], [3.023, 6.248, 17.444], [2.098, 10.984, 16.558], [1.836, 15.803, 16.53], [3.993, 1.302, 17.454], [5.486, 5.971, 16.596], [4.578, 10.925, 17.365], [4.292, 15.887, 17.416], [0.624, 0.745, 17.812], [1.545, 5.613, 17.862], [1.226, 10.532, 17.841], [0.937, 15.422, 17.83], [1.859, 4.004, 18.088], [1.326, 8.902, 18.098], [0.868, 13.793, 18.105], [0.41, 18.714, 18.072], [4.151, 16.13, 19.535], [6.65, 16.187, 19.7], [6.493, 18.6, 19.559], [6.111, 21.072, 19.744], [5.581, 23.436, 19.567], [5.484, 25.925, 19.7], [5.026, 28.277, 19.568], [4.675, 30.822, 19.576], [4.506, 33.231, 19.558], [4.0, 18.556, 19.522], [3.635, 21.067, 19.52], [3.177, 23.513, 19.536], [8.011, 26.089, 19.524], [7.526, 28.499, 19.529], [7.157, 30.897, 19.675], [7.008, 33.315, 19.559], [3.125, 14.966, 21.343], [5.552, 14.923, 21.345], [5.28, 17.37, 21.332], [4.977, 19.812, 21.351], [4.626, 22.281, 21.338], [4.315, 24.702, 21.326], [4.042, 27.196, 21.364], [3.682, 29.627, 21.343], [3.412, 32.136, 21.33], [7.763, 17.459, 21.318], [7.463, 19.863, 21.336], [7.118, 22.331, 21.386], [6.8, 24.759, 21.322], [6.524, 27.212, 21.351], [6.115, 29.625, 21.34], [5.843, 32.073, 21.34], [4.188, 16.178, 23.093], [6.637, 16.178, 23.093], [6.331, 18.626, 23.093], [6.025, 21.075, 23.093], [5.719, 23.523, 23.093], [5.413, 25.972, 23.093], [5.107, 28.42, 23.093], [4.8, 30.869, 23.093], [4.494, 33.317, 23.093], [3.882, 18.626, 23.093], [3.576, 21.075, 23.093], [3.27, 23.523, 23.093], [7.861, 25.972, 23.093], [7.555, 28.42, 23.093], [7.249, 30.869, 23.093], [6.943, 33.317, 23.093], [3.117, 14.954, 24.826], [5.566, 14.954, 24.826], [5.26, 17.402, 24.826], [4.954, 19.85, 24.826], [4.647, 22.299, 24.826], [4.341, 24.747, 24.826], [4.035, 27.196, 24.826], [3.729, 29.644, 24.826], [3.423, 32.093, 24.826], [7.708, 17.402, 24.826], [7.402, 19.85, 24.826], [7.096, 22.299, 24.826], [6.79, 24.747, 24.826], [6.484, 27.196, 24.826], [6.178, 29.644, 24.826], [5.872, 32.093, 24.826]]}, "structure_relaxed_by_DFT": {"cell_angstrom": [[4.897, 0.0, 0.0], [0.0, 19.588, 0.0], [0.0, 0.0, 30.326]], "elements": ["O", "O", "O", "O", "Si", "Si", "Si", "Si", "O", "O", "O", "O", "O", "O", "O", "O", "Si", "Si", "Si", "Si", "O", "O", "O", "O", "O", "O", "O", "O", "Si", "Si", "Si", "Si", "O", "O", "O", "O", "O", "O", "O", "O", "Si", "Si", "Si", "Si", "O", "O", "O", "O", "O", "O", "O", "O", "Si", "Si", "Si", "Si", "O", "O", "O", "O", "O", "O", "O", "O", "Si", "Si", "Si", "Si", "O", "O", "O", "O", "O", "O", "O", "O", "Si", "Si", "Si", "Si", "O", "O", "O", "O", "O", "O", "O", "O", "Si", "Si", "Si", "Si", "O", "O", "O", "O", "Ni", "Ni", "Ni", "Ni", "Ni", "Ni", "Ni", "Ni", "Ni", "Ni", "Ni", "Ni", "Ni", "Ni", "Ni", "Ni", "Ni", "Ni", "Ni", "Ni", "Ni", "Ni", "Ni", "Ni", "Ni", "Ni", "Ni", "Ni", "Ni", "Ni", "Ni", "Ni", "Ni", "Ni", "Ni", "Ni", "Ni", "Ni", "Ni", "Ni", "Ni", "Ni", "Ni", "Ni", "Ni", "Ni", "Ni", "Ni", "Ni", "Ni", "Ni", "Ni", "Ni", "Ni", "Ni", "Ni", "Ni", "Ni", "Ni", "Ni", "Ni", "Ni", "Ni", "Ni"], "positions_angstrom": [[1.147, 1.602, 5.5], [1.147, 6.499, 5.5], [1.147, 11.396, 5.5], [1.147, 16.293, 5.5], [1.541, 2.886, 6.191], [1.541, 7.783, 6.191], [1.541, 12.68, 6.191], [1.541, 17.577, 6.191], [3.012, 3.51, 6.319], [3.012, 8.407, 6.319], [3.012, 13.304, 6.319], [3.012, 18.201, 6.319], [0.602, 3.776, 7.143], [0.602, 8.673, 7.143], [0.602, 13.57, 7.143], [0.602, 18.467, 7.143], [3.949, 3.969, 7.555], [3.949, 8.866, 7.555], [3.949, 13.763, 7.555], [3.949, 18.66, 7.555], [3.718, 0.605, 7.981], [3.718, 5.502, 7.981], [3.718, 10.399, 7.981], [3.718, 15.296, 7.981], [3.603, 3.058, 8.854], [3.603, 7.955, 8.854], [3.603, 12.852, 8.854], [3.603, 17.749, 8.854], [3.369, 1.516, 9.265], [3.369, 6.412, 9.265], [3.369, 11.31, 9.265], [3.369, 16.206, 9.265], [1.819, 1.313, 9.672], [1.819, 6.21, 9.672], [1.819, 11.106, 9.672], [1.819, 16.003, 9.672], [4.269, 1.137, 10.552], [4.269, 6.034, 10.552], [4.269, 10.931, 10.552], [4.269, 15.828, 10.552], [0.919, 0.921, 10.955], [0.919, 5.818, 10.955], [0.919, 10.715, 10.955], [0.919, 15.612, 10.955], [1.147, 4.272, 11.356], [1.147, 9.169, 11.356], [1.147, 14.066, 11.356], [1.147, 18.963, 11.356], [1.242, 1.824, 12.254], [1.369, 6.727, 12.213], [1.326, 11.624, 12.227], [1.26, 16.519, 12.247], [1.416, 3.374, 12.67], [1.625, 8.269, 12.622], [1.558, 13.168, 12.644], [1.453, 18.067, 12.668], [2.953, 3.631, 13.063], [3.166, 8.527, 13.05], [3.096, 13.404, 13.078], [2.987, 18.302, 13.095], [0.472, 3.737, 13.937], [0.746, 8.611, 13.92], [0.659, 13.544, 13.923], [0.522, 18.45, 13.934], [3.822, 3.96, 14.373], [4.111, 8.868, 14.33], [4.022, 13.759, 14.361], [3.881, 18.65, 14.391], [3.63, 0.584, 14.861], [3.552, 5.485, 14.842], [3.99, 10.417, 14.756], [3.827, 15.297, 14.806], [3.335, 3.029, 15.592], [3.8, 7.949, 15.621], [3.704, 12.845, 15.65], [3.481, 17.721, 15.645], [3.095, 1.513, 16.07], [3.964, 6.419, 16.098], [3.631, 11.292, 16.067], [3.362, 16.177, 16.076], [1.57, 1.148, 16.463], [2.985, 6.24, 17.389], [2.121, 10.942, 16.476], [1.846, 15.803, 16.466], [4.007, 1.307, 17.406], [5.457, 5.974, 16.518], [4.612, 10.962, 17.328], [4.311, 15.911, 17.377], [0.649, 0.744, 17.764], [1.498, 5.588, 17.796], [1.263, 10.504, 17.78], [0.96, 15.407, 17.778], [1.828, 3.99, 17.984], [1.291, 8.88, 17.999], [0.849, 13.786, 18.002], [0.426, 18.718, 17.962], [4.134, 16.14, 19.486], [6.628, 16.171, 19.698], [6.522, 18.59, 19.49], [6.089, 21.072, 19.74], [5.523, 23.448, 19.505], [5.467, 25.917, 19.685], [4.979, 28.291, 19.509], [4.676, 30.82, 19.534], [4.483, 33.246, 19.501], [4.009, 18.567, 19.454], [3.622, 21.066, 19.462], [3.145, 23.479, 19.465], [7.964, 26.072, 19.489], [7.5, 28.456, 19.478], [7.144, 30.881, 19.66], [7.004, 33.294, 19.497], [3.105, 14.94, 21.302], [5.524, 14.909, 21.3], [5.286, 17.365, 21.28], [4.962, 19.788, 21.3], [4.634, 22.256, 21.315], [4.29, 24.683, 21.284], [4.046, 27.161, 21.334], [3.66, 29.61, 21.303], [3.412, 32.1, 21.303], [7.773, 17.424, 21.287], [7.452, 19.84, 21.299], [7.131, 22.315, 21.342], [6.776, 24.735, 21.272], [6.527, 27.193, 21.305], [6.085, 29.611, 21.285], [5.838, 32.066, 21.286], [4.182, 16.158, 23.073], [6.63, 16.158, 23.073], [6.324, 18.606, 23.073], [6.018, 21.055, 23.073], [5.712, 23.503, 23.073], [5.406, 25.952, 23.073], [5.1, 28.4, 23.073], [4.794, 30.849, 23.073], [4.488, 33.297, 23.073], [3.876, 18.606, 23.073], [3.57, 21.055, 23.073], [3.263, 23.503, 23.073], [7.854, 25.952, 23.073], [7.548, 28.4, 23.073], [7.242, 30.849, 23.073], [6.936, 33.297, 23.073], [3.11, 14.934, 24.806], [5.559, 14.934, 24.806], [5.253, 17.382, 24.806], [4.947, 19.83, 24.806], [4.641, 22.279, 24.806], [4.335, 24.727, 24.806], [4.028, 27.176, 24.806], [3.722, 29.624, 24.806], [3.416, 32.073, 24.806], [7.701, 17.382, 24.806], [7.395, 19.83, 24.806], [7.089, 22.279, 24.806], [6.783, 24.727, 24.806], [6.477, 27.176, 24.806], [6.171, 29.624, 24.806], [5.865, 32.073, 24.806]]}, "notes_on_the_results": {"warnings": ["The film wasn't laid on the reconstruction whose surface energy is given, but on a costlier one. On the lower one its height, its structure and any barrier could differ a good deal."], "why_null": "Values of work_of_adhesion_J_per_m2, work_to_part_J_per_m2, work_to_part_before_sides_relax_J_per_m2, work_to_part_by_PET_MAD_J_per_m2, given_back_as_sides_relax_J_per_m2 and contact_angle_degrees that aren't known to be sound are left out."}, "run_times": ["search of a film's placings with PET-MAD (160 atoms): 208 s on 16 vCPUs (AMD EPYC).", "r²SCAN+rVV10 relaxation of a slab (160 atoms): 572 s on 60 vCPUs (AMD EPYC).", "r²SCAN+rVV10 relaxation of a slab, 4 runs (64 to 96 atoms): 40 to 2,035 s each on 16 vCPUs (AMD EPYC, Intel Xeon).", "r²SCAN+rVV10 levels of a slab (160 atoms): 321 s on 60 vCPUs (AMD EPYC)."]}